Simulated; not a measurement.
{"material": "P6₃/mmc V₂AlC(0001) on R-3m Ti₈C₅(0001)", "family": "joints between two conductors", "design": {"substrate": "Ti8C5", "film": "V2AlC", "fit": 1}, "method": "One abrupt interface between two stoichiometric slabs in vacuum, at 0 K, with the film strained to the substrate. Indices are on the axes of each space group's standard setting. Each crystal was relaxed beforehand in r²SCAN+rVV10 in VASP. The learned potential PET-MAD ranked its faces and endings, and with D3 chose the arrangement, and but for magnetic metals and some other magnets set the film's thinning and inner displacements and each slab's far face, which DFT holds as they are. r²SCAN+rVV10 in our DFT code (PAW, 480 eV, dipole correction) relaxed up to 6 Å on each side of the interface, and the same atoms of each slab alone, for up to three pairs of endings. The values are those of the pair with the highest work of separation less the cost of its two cuts, which is the potential's less what the bare slabs gain in DFT.", "check_against_measurements": {"summary": "The works were compared with published values for 30 pairs. The 6 pairs of solid elements, whose values rest on estimated surface energies, were 0.27 J/m² off (root mean square), but the 24 of a metal on a carbide, nitride or boride, mostly measured as liquid drops and then raised by 28% (the median by which the solid metals' calculated surface energies exceed their liquids' measured surface tensions), were 1.3 J/m² too high on average, and their differences hardly beat predicting none (1.15 against 1.26 J/m²). The work functions of 41 faces, nearly all of elements, were 0.31 eV off, and 0.11 eV too low on average. Works between other compounds, and the distance, are unchecked. About a fifth of the library was added after this comparison: most of its magnets, ordered alloys and semimetals, every crystal of over 24 atoms, and those with Pr, Nd or a noble gas.", "properties": {"work of separation": {"bar": "missed, with an error in a change of 1.18 J/m², against a bar of 0.45 and 1.44 for predicting no change", "least_change_taken_as_resolved": "1.45 J/m²"}, "contact potential": {"bar": "missed, with an error in a change of 0.41 eV, against a bar of 0.30 and 0.82 for predicting no change", "least_change_taken_as_resolved": "0.45 eV"}}}, "warnings": ["Nothing tests how far the two crystals would react in time, or whether this interface could be grown. Other faces, endings or oxygen contents can give very different values."], "caution": "Some of these results are doubtful; see the notes after them.", "substrate": {"formula": "Ti8C5", "space_group": "R-3m", "lattice_lengths_A": [6.117, 6.117, 14.826], "face": "(0001)", "cells_in_the_ending": 1, "outer_planes_before_relaxing": "C, Ti₄ at 1.3 Å, C₄ at 2.5 Å", "on_the_relaxed_bare_face": "each element's outermost atom lies at a depth of 0.0 Å for C and 1.1 Å for Ti", "bare_work_function_eV": 4.91}, "film": {"formula": "V2AlC", "space_group": "P6_3/mmc", "lattice_lengths_A": [2.88, 2.88, 13.097], "face": "(0001)", "cells_in_the_ending": 1, "outer_planes_before_relaxing": "V, C at 1.1 Å, V at 2.3 Å", "on_the_relaxed_bare_face": "each element's outermost atom lies at a depth of 0.0 Å for V, 1.0 Å for C and 4.3 Å for Al", "note": "The lattice lengths are the unstrained crystal's, and the bare levels the strained film's.", "bare_work_function_eV": 4.84}, "fit": "13 cells of V₂AlC(0001) on 3 of Ti₈C₅(0001), with [7-5-20] along [1-100], in 97.2 Å² and 221 atoms; the film is strained by +2.0% and +2.0% in the plane and −1.3% along its normal", "values": {"work_of_separation_J_per_m2": 5.47, "shortest_distance_across_A": 1.97, "contact_potential_eV": -0.07}, "standard_errors": {}, "definitions": {"work_of_separation_J_per_m2": "The energy to part the interface into two relaxed slabs, with the film still strained.", "shortest_distance_across_A": "The shortest distance between an atom of the substrate and one of the film.", "contact_potential_eV": "The film's work function less the substrate's, on the bare faces that join."}, "search": ["the learned potential PET-MAD, with D3's dispersion, relaxed 64 placings of 4 pairs of endings, and has a work of separation of 6.19 J/m² for this one", "Ti₈C₅ ends, before relaxing and in one cell of its face, in C, Ti₄ at 1.3 Å, C₄ at 2.5 Å", "V₂AlC ends, before relaxing and in one cell of its face, in V, C at 1.1 Å, V at 2.3 Å"], "other_endings": ["in the same DFT with Ti₈C₅ ending in Ti₄, C₄ at 1.2 Å, Ti₄ at 2.3 Å, which ranks 0.92 J/m² behind: contact potential +0.06 eV and work of separation 4.59 J/m², with a bare work function of 4.79 eV for Ti₈C₅ and V–Ti nearest across (its joined cell's furthest atom, of Ti, moved 0.15 Å)"], "bonding": "shortest distance across 1.97 Å (V–C, the film's atom first); contacts within 1.17 times their covalent radii and 0.7 Å of both atoms' shortest: V–C 9.3 per nm² at 1.97–2.12 Å, V–Ti 11.3 per nm² at 2.64–3.28 Å", "structure": {"cell_A": [[0.0, 10.595, 0.0], [-9.176, -5.297, 0.0], [0.0, 0.0, 40.32]], "symbols": "Ti Ti Ti Ti C C C C Ti Ti Ti Ti C Ti Ti Ti Ti C C C C Ti Ti Ti Ti C Ti Ti Ti Ti C C C C Ti Ti Ti Ti C Ti Ti Ti Ti C C C C Ti Ti Ti Ti C Ti Ti Ti Ti C C C C Ti Ti Ti Ti C Ti Ti Ti Ti C C C C Ti Ti Ti Ti C Ti Ti Ti Ti C C C C Ti Ti Ti Ti C Ti Ti Ti Ti C C C C Ti Ti Ti Ti C Ti Ti Ti Ti C C C C Ti Ti Ti Ti C Al V C V Al V C V Al V C V Al V C V Al V C V Al V C V Al V C V Al V C V Al V C V Al V C V Al V C V Al V C V Al V C V Al V C V Al V C V Al V C V Al V C V Al V C V Al V C V Al V C V Al V C V Al V C V Al V C V Al V C V Al V C V Al V C V", "substrate_atoms": 117, "positions_from_the_learned_potential_A": [[-6.12, 1.81, 7.43], [-4.63, 4.39, 7.43], [-7.61, 4.39, 7.43], [-3.06, 1.76, 7.37], [-6.12, 3.53, 8.59], [-4.59, 0.88, 8.51], [-1.53, 0.88, 8.51], [-3.06, 3.54, 8.51], [-6.12, 0.0, 9.67], [-3.06, 0.07, 9.73], [-1.59, 2.62, 9.73], [-4.53, 2.62, 9.73], [-3.06, 1.76, 11.02], [-3.06, 3.48, 12.31], [-4.55, 0.91, 12.31], [-1.57, 0.91, 12.31], [-6.12, 3.53, 12.32], [-6.12, -0.0, 13.48], [-7.65, 2.65, 13.48], [-4.59, 2.65, 13.48], [-3.06, -0.0, 13.48], [-3.06, 1.77, 14.64], [-6.12, 1.81, 14.65], [-4.63, 4.39, 14.65], [-7.61, 4.39, 14.65], [-6.11, 3.52, 15.95], [-6.11, 5.21, 17.27], [-7.61, 2.66, 17.25], [-4.63, 2.68, 17.27], [-6.12, -0.0, 17.26], [-3.05, 1.79, 18.43], [-4.59, 4.39, 18.48], [-7.66, 4.37, 18.43], [-6.13, 1.74, 18.41], [-6.13, 3.46, 19.62], [-3.0, 3.56, 19.62], [-4.65, 0.87, 19.62], [-1.46, 0.94, 19.59], [-6.14, -0.06, 20.83], [-0.0, 1.81, 7.43], [-7.68, -0.9, 7.43], [-1.49, 4.39, 7.43], [-6.12, 7.06, 7.37], [-0.0, 3.53, 8.59], [-7.65, -4.42, 8.51], [-4.58, 6.18, 8.51], [-6.12, -1.76, 8.51], [-9.17, -5.3, 9.67], [-6.12, 5.37, 9.73], [-4.65, -2.68, 9.73], [-7.59, -2.68, 9.73], [-6.12, 7.06, 11.02], [-6.12, -1.81, 12.31], [-7.61, 6.2, 12.31], [-4.63, 6.2, 12.31], [-0.0, 3.53, 12.32], [-9.18, 5.3, 13.48], [-1.53, 2.65, 13.48], [-7.65, -2.65, 13.48], [-6.12, 5.3, 13.48], [-6.12, 7.06, 14.64], [-9.18, -3.48, 14.65], [-7.69, -0.91, 14.65], [-1.49, 4.39, 14.65], [-9.17, -1.78, 15.95], [-9.17, -0.05, 17.22], [-1.46, 2.67, 17.25], [-7.68, -2.63, 17.26], [-0.0, 0.0, 17.27], [-6.11, 7.04, 18.42], [-7.64, -0.89, 18.39], [-1.54, 4.43, 18.31], [-9.14, -3.52, 18.44], [-0.01, 3.6, 19.62], [-6.09, -1.73, 19.59], [-7.63, 6.08, 19.59], [-4.6, 6.17, 19.6], [-9.17, 5.23, 20.86], [-3.06, 7.1, 7.43], [-1.57, -0.9, 7.43], [-4.55, -0.9, 7.43], [-9.18, 1.76, 7.37], [-3.06, -1.76, 8.59], [-1.53, 6.18, 8.51], [-7.64, 0.88, 8.51], [-0.0, 8.83, 8.51], [-3.06, 5.3, 9.67], [-9.17, 0.07, 9.73], [-7.71, 2.62, 9.73], [-1.47, 7.91, 9.73], [-9.18, 1.76, 11.02], [-0.0, 8.78, 12.31], [-1.49, 6.2, 12.31], [-7.69, 0.91, 12.31], [-3.06, 8.83, 12.32], [-3.06, 5.3, 13.48], [-4.59, 7.95, 13.48], [-1.53, 7.95, 13.48], [-9.18, -0.0, 13.48], [-0.0, 7.06, 14.64], [-3.06, 7.11, 14.65], [-1.57, 9.69, 14.65], [-4.55, -0.91, 14.65], [-3.07, -1.76, 15.95], [-3.07, -0.03, 17.26], [-4.55, -2.62, 17.25], [-1.62, 7.99, 17.24], [-3.1, 5.31, 17.3], [-0.02, 7.06, 18.39], [-1.57, -0.84, 18.42], [-4.6, -0.87, 18.4], [-3.1, 7.08, 18.43], [-3.11, -1.74, 19.62], [-0.1, 8.86, 19.56], [-1.55, 6.2, 19.54], [-7.63, 0.82, 19.59], [-1.46, 4.6, 20.86], [-0.02, 10.46, 32.95], [-8.01, -4.21, 30.76], [-0.49, 1.5, 29.66], [-0.01, 10.47, 28.56], [-8.01, -4.21, 26.43], [-0.01, 10.44, 24.33], [-0.54, 1.48, 23.25], [-8.14, -4.19, 22.14], [-6.37, 5.98, 32.95], [-5.19, 7.2, 30.76], [-6.84, -2.98, 29.66], [-6.37, 5.98, 28.56], [-5.19, 7.2, 26.43], [-6.36, 6.02, 24.28], [-6.85, -2.95, 23.17], [-5.21, 7.25, 22.07], [-7.08, 3.13, 32.95], [-5.9, 4.35, 30.76], [-7.54, 4.76, 29.66], [-7.07, 3.13, 28.56], [-5.89, 4.35, 26.43], [-7.05, 3.14, 24.27], [-7.51, 4.81, 23.21], [-5.84, 4.43, 22.11], [-3.55, 6.8, 32.95], [-2.37, 8.02, 30.76], [-4.01, -2.17, 29.66], [-3.54, 6.8, 28.56], [-2.36, 8.02, 26.43], [-3.54, 6.79, 24.27], [-3.99, -2.18, 23.17], [-2.34, 7.97, 22.09], [-4.25, 3.94, 32.95], [-3.07, 5.17, 30.76], [-4.72, 5.58, 29.66], [-4.25, 3.95, 28.56], [-3.07, 5.17, 26.43], [-4.25, 3.97, 24.28], [-4.7, 5.62, 23.18], [-3.0, 5.15, 22.06], [-4.96, 1.09, 32.95], [-3.78, 2.31, 30.76], [-5.43, 2.72, 29.66], [-4.95, 1.09, 28.56], [-3.78, 2.31, 26.43], [-4.94, 1.12, 24.29], [-5.41, 2.76, 23.18], [-3.8, 2.3, 22.08], [-0.72, 7.61, 32.95], [-8.72, 3.54, 30.76], [-1.19, 9.24, 29.66], [-0.72, 7.61, 28.56], [-8.72, 3.54, 26.43], [-0.68, 7.59, 24.26], [-1.15, 9.19, 23.2], [-8.64, 3.63, 22.1], [-1.43, 4.76, 32.95], [-0.25, 5.98, 30.76], [-1.9, 6.39, 29.66], [-1.42, 4.76, 28.56], [-0.25, 5.98, 26.43], [-1.43, 4.76, 24.32], [-1.87, 6.37, 23.2], [-0.27, 5.88, 22.04], [-2.14, 1.91, 32.95], [-0.95, 3.13, 30.76], [-2.6, 3.54, 29.66], [-2.13, 1.91, 28.56], [-0.95, 3.13, 26.43], [-2.16, 1.87, 24.3], [-2.64, 3.53, 23.23], [-1.04, 3.16, 22.14], [-2.84, -0.95, 32.95], [-1.66, 0.28, 30.76], [-3.31, 0.69, 29.66], [-2.84, -0.94, 28.56], [-1.66, 0.28, 26.43], [-2.84, -0.96, 24.27], [-3.32, 0.66, 23.16], [-1.6, 0.17, 22.11], [-7.78, 0.28, 32.95], [-6.6, 1.5, 30.76], [-8.25, 1.91, 29.66], [-7.78, 0.28, 28.56], [-6.6, 1.5, 26.43], [-7.8, 0.3, 24.29], [-8.23, 1.9, 23.14], [-6.55, 1.48, 22.1], [-8.49, -2.58, 32.95], [-7.31, -1.35, 30.76], [-8.95, -0.94, 29.66], [-8.48, -2.57, 28.56], [-7.3, -1.35, 26.43], [-8.49, -2.57, 24.29], [-8.97, -0.96, 23.22], [-7.28, -1.28, 22.08], [-5.67, -1.76, 32.95], [-4.48, -0.54, 30.76], [-6.13, -0.13, 29.66], [-5.66, -1.76, 28.56], [-4.48, -0.54, 26.43], [-5.64, -1.78, 24.29], [-6.13, -0.12, 23.32], [-4.55, -0.54, 22.07]], "relaxed_positions_A": [[-6.12, 1.81, 7.43], [-4.63, 4.39, 7.43], [-7.61, 4.39, 7.43], [-3.06, 1.76, 7.37], [-6.12, 3.53, 8.59], [-4.59, 0.88, 8.51], [-1.53, 0.88, 8.51], [-3.06, 3.54, 8.51], [-6.12, 0.0, 9.67], [-3.06, 0.07, 9.73], [-1.59, 2.62, 9.73], [-4.53, 2.62, 9.73], [-3.06, 1.76, 11.02], [-3.06, 3.48, 12.31], [-4.55, 0.91, 12.31], [-1.57, 0.91, 12.31], [-6.12, 3.53, 12.32], [-6.12, 0.0, 13.48], [-7.65, 2.65, 13.48], [-4.59, 2.65, 13.48], [-3.06, 0.0, 13.48], [-3.06, 1.77, 14.64], [-6.12, 1.81, 14.65], [-4.63, 4.39, 14.65], [-7.61, 4.39, 14.65], [-6.11, 3.52, 15.96], [-6.12, 5.21, 17.26], [-7.61, 2.66, 17.25], [-4.63, 2.67, 17.27], [-6.12, -0.0, 17.26], [-3.06, 1.78, 18.41], [-4.59, 4.4, 18.48], [-7.67, 4.37, 18.42], [-6.14, 1.74, 18.42], [-6.12, 3.47, 19.62], [-3.01, 3.54, 19.64], [-4.65, 0.88, 19.62], [-1.46, 0.94, 19.58], [-6.14, -0.06, 20.84], [-0.0, 1.81, 7.43], [-7.68, -0.9, 7.43], [-1.49, 4.39, 7.43], [-6.12, 7.06, 7.37], [-0.0, 3.53, 8.59], [-7.65, -4.42, 8.51], [-4.58, 6.18, 8.51], [-6.12, -1.76, 8.51], [-9.17, -5.3, 9.67], [-6.12, 5.37, 9.73], [-4.65, -2.68, 9.73], [-7.59, -2.68, 9.73], [-6.12, 7.06, 11.02], [-6.12, -1.81, 12.31], [-7.61, 6.2, 12.31], [-4.63, 6.2, 12.31], [0.0, 3.53, 12.32], [-9.18, 5.3, 13.48], [-1.53, 2.65, 13.48], [-7.65, -2.65, 13.48], [-6.12, 5.3, 13.48], [-6.12, 7.06, 14.64], [-9.18, -3.48, 14.65], [-7.69, -0.91, 14.65], [-1.49, 4.39, 14.65], [-9.17, -1.77, 15.95], [-9.17, -0.05, 17.23], [-1.47, 2.68, 17.26], [-7.68, -2.63, 17.27], [-0.0, -0.0, 17.27], [-6.1, 7.04, 18.4], [-7.63, -0.89, 18.4], [-1.55, 4.44, 18.34], [-9.14, -3.53, 18.44], [-0.01, 3.61, 19.62], [-6.08, -1.74, 19.6], [-7.63, 6.07, 19.58], [-4.61, 6.17, 19.61], [-9.17, 5.24, 20.87], [-3.06, 7.1, 7.43], [-1.57, -0.9, 7.43], [-4.55, -0.9, 7.43], [-9.18, 1.76, 7.37], [-3.06, -1.76, 8.59], [-1.53, 6.18, 8.51], [-7.64, 0.88, 8.51], [-0.0, 8.83, 8.51], [-3.06, 5.3, 9.67], [-9.17, 0.07, 9.73], [-7.71, 2.62, 9.73], [-1.47, 7.91, 9.73], [-9.18, 1.76, 11.02], [0.0, 8.78, 12.31], [-1.49, 6.2, 12.31], [-7.69, 0.91, 12.31], [-3.06, 8.83, 12.32], [-3.06, 5.3, 13.48], [-4.59, 7.95, 13.48], [-1.53, 7.95, 13.48], [-9.18, 0.0, 13.48], [0.0, 7.06, 14.64], [-3.06, 7.11, 14.65], [-1.57, 9.69, 14.65], [-4.55, -0.91, 14.65], [-3.07, -1.76, 15.95], [-3.08, -0.03, 17.26], [-4.56, -2.62, 17.24], [-1.61, 7.99, 17.24], [-3.1, 5.3, 17.31], [-0.02, 7.05, 18.37], [-1.56, -0.84, 18.42], [-4.59, -0.86, 18.41], [-3.1, 7.07, 18.43], [-3.11, -1.75, 19.62], [-0.11, 8.85, 19.56], [-1.55, 6.22, 19.55], [-7.63, 0.83, 19.59], [-1.45, 4.62, 20.89], [-0.01, 10.47, 32.98], [-8.01, -4.2, 30.8], [-0.48, 1.51, 29.7], [-0.01, 10.47, 28.59], [-8.01, -4.2, 26.46], [-0.0, 10.44, 24.36], [-0.53, 1.48, 23.27], [-8.14, -4.19, 22.16], [-6.37, 5.99, 32.98], [-5.19, 7.21, 30.8], [-6.83, -2.98, 29.7], [-6.36, 5.99, 28.59], [-5.18, 7.21, 26.46], [-6.37, 6.02, 24.31], [-6.84, -2.95, 23.19], [-5.21, 7.25, 22.1], [-7.07, 3.13, 32.98], [-5.89, 4.36, 30.8], [-7.54, 4.77, 29.7], [-7.07, 3.14, 28.59], [-5.89, 4.36, 26.46], [-7.04, 3.14, 24.3], [-7.51, 4.81, 23.22], [-5.82, 4.43, 22.12], [-3.54, 6.8, 32.98], [-2.36, 8.03, 30.8], [-4.01, -2.16, 29.7], [-3.54, 6.8, 28.59], [-2.36, 8.02, 26.46], [-3.54, 6.8, 24.31], [-3.99, -2.17, 23.18], [-2.35, 7.98, 22.12], [-4.25, 3.95, 32.98], [-3.07, 5.17, 30.8], [-4.72, 5.58, 29.7], [-4.24, 3.95, 28.59], [-3.07, 5.17, 26.46], [-4.24, 3.98, 24.32], [-4.7, 5.63, 23.2], [-2.99, 5.16, 22.09], [-4.96, 1.1, 32.98], [-3.77, 2.32, 30.8], [-5.42, 2.73, 29.7], [-4.95, 1.1, 28.59], [-3.77, 2.32, 26.46], [-4.94, 1.12, 24.33], [-5.4, 2.76, 23.2], [-3.78, 2.3, 22.13], [-0.72, 7.62, 32.98], [-8.71, 3.54, 30.8], [-1.19, 9.25, 29.7], [-0.72, 7.62, 28.59], [-8.71, 3.54, 26.46], [-0.68, 7.6, 24.29], [-1.15, 9.2, 23.22], [-8.62, 3.62, 22.12], [-1.43, 4.76, 32.98], [-0.25, 5.99, 30.8], [-1.89, 6.4, 29.7], [-1.42, 4.77, 28.59], [-0.24, 5.99, 26.46], [-1.43, 4.77, 24.35], [-1.87, 6.38, 23.22], [-0.27, 5.88, 22.07], [-2.13, 1.91, 32.98], [-0.95, 3.14, 30.8], [-2.6, 3.54, 29.7], [-2.13, 1.91, 28.59], [-0.95, 3.13, 26.46], [-2.14, 1.88, 24.34], [-2.63, 3.53, 23.26], [-1.04, 3.17, 22.16], [-2.84, -0.94, 32.98], [-1.66, 0.28, 30.8], [-3.3, 0.69, 29.7], [-2.83, -0.94, 28.59], [-1.65, 0.28, 26.46], [-2.84, -0.95, 24.3], [-3.32, 0.67, 23.19], [-1.61, 0.18, 22.13], [-7.78, 0.28, 32.98], [-6.6, 1.51, 30.8], [-8.25, 1.91, 29.7], [-7.77, 0.28, 28.59], [-6.59, 1.5, 26.46], [-7.79, 0.3, 24.33], [-8.22, 1.89, 23.17], [-6.56, 1.48, 22.11], [-8.48, -2.57, 32.98], [-7.3, -1.35, 30.8], [-8.95, -0.94, 29.7], [-8.48, -2.57, 28.59], [-7.3, -1.35, 26.46], [-8.48, -2.56, 24.32], [-8.97, -0.95, 23.24], [-7.28, -1.28, 22.11], [-5.66, -1.76, 32.98], [-4.48, -0.53, 30.8], [-6.13, -0.12, 29.7], [-5.66, -1.75, 28.59], [-4.48, -0.53, 26.46], [-5.64, -1.76, 24.32], [-6.12, -0.11, 23.33], [-4.54, -0.53, 22.09]], "largest_force_eV_per_A": 0.013}, "notes_on_the_results": {"warnings": ["The joined cell has rearranged, moving an atom of C in Ti₈C₅ by 1.7 Å, and another search could end elsewhere.", "Alone, the slab of Ti₈C₅ has rearranged, moving an atom of C by 1.9 Å. Its bare levels are that slab's, and the work is measured against it."]}, "run_times": ["structure search with the learned potential PET-MAD and D3 (221 atoms): 341 s on 16 vCPUs (AMD EPYC).", "r²SCAN+rVV10 relaxation of a slab in our DFT code, 5 runs (104 to 221 atoms): 58 to 745 s each on 16 vCPUs (AMD EPYC, Intel Xeon).", "r²SCAN+rVV10 single point of a slab in our DFT code, 2 runs (221 atoms): 393 to 451 s each on 60 vCPUs (Intel Xeon).", "r²SCAN+rVV10 single point of a slab in our DFT code, 3 runs (104 to 117 atoms): 49 to 298 s each on 16 vCPUs (AMD EPYC, Intel Xeon)."]}